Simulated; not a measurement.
{"formula": "GdAl3", "space_group": "R-3m", "property": "Bader charges", "method": {"name": "r²SCAN, with Bader's analysis of the density", "program": "our DFT code", "known_error": "In our tests on over 100 crystals, our DFT code's and VASP's mean charges of an element differed by 0.01 e in the median, and by about 0.3 e at most, in perchlorates, where our DFT code's match a calculation with all the electrons."}, "notes": ["Sites are numbered by element in the order of the structure's list, and are given only where an element's atoms differ by 0.05 e or more.", "A Bader charge is not an oxidation state: in a salt it's usually smaller, and in an alloy it also counts how the atoms share the space.", "Our own script averages the atoms' charges, and gives any maximum of the density on a bond between two like atoms of a non-metal or metalloid to those atoms.", "Electrons between the atoms, as in an electride, count as an atom's unless the density has a maximum there.", "The remaining notes are on the crystal's structure and ground state.", "r²SCAN can choose the wrong magnetic order in a metal."], "caution": "The crystal's structure or ground state is in some doubt; see the notes after the results.", "structure": {"cell": {"a": 6.22, "c": 21.08}, "sites": [["Gd", "3a", 0, 0, 0], ["Gd", "6c", 0, 0, 0.2173], ["Al", "9e", 0.5, 0, 0], ["Al", "18h", 0.1451, 0.8549, 0.5566]], "relaxed_in": "r²SCAN", "starting_structure": "a calculated one from the Open Quantum Materials Database"}, "values": {"mean_charges_e": {"Gd": 1.15, "Al": -0.38}, "charges_of_unlike_sites_e": {"Al1": -0.31, "Al2": -0.42}, "mean_basin_volumes_Å3": {"Gd": 18.6, "Al": 20.0}}, "ground_state": {"method": "r²SCAN", "program": "our DFT code", "energy_above_hull_meV_per_atom": 11, "magnetic_order": "antiferromagnetic"}, "notes_on_the_results": {"notes": ["The remaining notes are on the crystal's structure and ground state.", "The crystal lies 11 meV per atom above another structure of this formula, one from the Materials Project in space group P6_3/mmc."]}, "run_times": {"this_property": ["Our DFT code, r²SCAN single point with Bader charges (24 atoms, 200 k-points, spin-polarised): 68 s on 16 vCPUs (AMD EPYC)."]}}